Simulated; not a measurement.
{"formula": "C6H14N8O4S2", "space_group": "C2/c", "property": "effective masses", "method": {"name": "r²SCAN+rVV10 without spin–orbit coupling or phonons, as the bare bands' conductivity masses, averaged over each edge's carriers at 300 K", "program": "The DFT code and BoltzTraP2 26.3.1"}, "notes": ["A carrier's mass is the harmonic mean over directions.", "The distance to the next band is the least at one k-point, among the states within 0.1 eV of the edge.", "Coordinates of k are in the reciprocal axes of the conventional cell.", "The remaining notes are on the crystal's structure and ground state.", "In a crystal of molecules, the gap in r²SCAN+rVV10 was typically 35 to 45% narrower than by G₀W₀ in our tests."], "structure": {"cell": {"a": 10.229, "b": 12.028, "c": 10.678, "beta": 98.17}, "sites": [["C", "8f", 0.0845, 0.1743, 0.0724], ["C", "8f", 0.1354, 0.3756, 0.1011], ["C", "8f", 0.2334, 0.3102, 0.5194], ["H", "8f", 0.0578, 0.0089, 0.1059], ["H", "8f", 0.0856, 0.346, 0.9156], ["H", "8f", 0.1208, 0.0888, 0.2382], ["H", "8f", 0.1301, 0.4876, 0.9606], ["H", "8f", 0.1587, 0.2542, 0.2354], ["H", "8f", 0.1846, 0.4234, 0.283], ["H", "8f", 0.1936, 0.4711, 0.6669], ["O", "8f", 0.1737, 0.3717, 0.4354], ["O", "8f", 0.2323, 0.1629, 0.3668], ["N", "8f", 0.0908, 0.0834, 0.1435], ["N", "8f", 0.1157, 0.4053, 0.9814], ["N", "8f", 0.1244, 0.2683, 0.1408], ["N", "8f", 0.1682, 0.45, 0.1913], ["S", "8f", 0.0324, 0.17, 0.9155]], "relaxed_in": "r²SCAN+rVV10", "starting_structure": "a calculated one from the Materials Cloud three-dimensional crystals database, as copied in the data set Massive Atomic Diversity"}, "values": {"electron_mass_mₑ": 6.1, "electron_masses_by_direction_mₑ": {"at 3° from c": 3.4, "along b": 7.0, "at 3° from the normal to the bc plane": 18}, "electron_density_of_states_mass_mₑ": 12, "effective_density_of_conduction_states_at_300_K_per_cm3": 1e+21, "conduction_bottom_at": "zone-boundary point k = (0.5, 0.5, −0.5)", "distance_to_the_next_conduction_band_eV": 0.0, "hole_mass_mₑ": 5.0, "hole_masses_by_direction_mₑ": {"along b": 2.6, "at 3° from the normal to the ab plane": 5.2, "at 3° from a": 33}, "hole_density_of_states_mass_mₑ": 8.0, "effective_density_of_valence_states_at_300_K_per_cm3": 5.7e+20, "valence_top_at": "near k = (0, 0.35, 0)", "distance_to_the_next_valence_band_eV": 0.0}, "ground_state": {"method": "r²SCAN+rVV10", "program": "dft", "energy_above_hull_meV_per_atom": 60, "magnetic_order": "none"}, "notes_on_the_results": {"notes": ["The valence band comes within 0.02 eV of its top at the zone-boundary point k = (0.5, 0.5, 0) too."], "on_the_method": {"known_error": "We have no test on crystals of molecules or on bands as narrow as its electrons' and holes', whose masses depend strongly on the functional, and whose real carriers often hop as small polarons."}}, "run_times": {"this_property": ["r²SCAN+rVV10 single point with band energies, 6 runs (68 atoms, 18 k-points): from 8 s (bands at 2 k-points) to 66 s (bands at 320 k-points) on 16 vCPUs (AMD EPYC), summing to 3.7 min.", "BoltzTraP2, band interpolation and Boltzmann transport (68 atoms, 16 bands, 455 irreducible k-points): 6 s on 4 vCPUs (AMD EPYC).", "Together these used 59 vCPU-minutes."]}}